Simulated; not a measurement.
{"formula": "Li3AmSb2", "space_group": "P-3m1", "property": "band gap", "method": {"name": "HSE06, without phonons or spin–orbit coupling", "program": "dft", "known_error": "In our tests HSE06 closed several narrow gaps, of up to 0.3 eV, and an optical one of 0.75 eV. A zero can also be false where the real crystal has a lower symmetry."}, "notes": ["The run keeps the crystal's symmetry, so it could miss a gap that needs orbitals or charges to order.", "The remaining notes are on the crystal's structure and ground state.", "Nearly all the compounds of Am from which the hull is built are copies of like elements' compounds, so a missing competing phase is likelier than usual.", "A partly filled 5f shell has several states in r²SCAN, and a calculation can end in one that is up to 0.1 eV per atom above the lowest, with another gap and another ranking of the magnetic orders. In our tests, r²SCAN's volumes for metals with moments on americium ran from 4 to 15% too large. In our tests against measurement, r²SCAN bound trivalent americium too weakly, by about 0.8 eV for each Am atom, and tetravalent by 0.4. So it can make americium divalent where it really isn't.", "The ground state's moments on americium are the spins alone, without the orbital moments that spin–orbit coupling brings. In trivalent americium, the usual kind, the orbital moment cancels the spin, so americium may really have no moment.", "DFT can miss strong correlation in the 5f bands of americium, so the real states at the Fermi level may be quite different.", "r²SCAN can give a metal moments that are too large, or that the real one lacks, and can choose the wrong order."], "structure": {"cell": {"a": 4.606, "c": 7.29}, "sites": [["Li", "1a", 0, 0, 0], ["Li", "2d", "1/3", "2/3", 0.147], ["Am", "1b", 0, 0, 0.5], ["Sb", "2d", "1/3", "2/3", 0.7527]], "relaxed_in": "r²SCAN", "starting_structure": "a guess, made by putting other elements into another crystal's structure, with its cell estimated from like compounds, by learned potentials and a fit to DFT's volumes"}, "values": {"band_gap_eV": 0.0}, "ground_state": {"method": "r²SCAN", "program": "dft", "energy_above_hull_meV_per_atom": 1, "band_gap_eV": 0.0, "band_gap_with_spin_orbit_eV": 0.0, "magnetic_order": "antiferromagnetic"}, "run_times": {"this_property": ["HSE06 single point with band energies (12 atoms, 72 k-points, bands at 2 k-points, spin-polarised): 5.3 min on 16 vCPUs (AMD EPYC).", "HSE06 single point with band energies (12 atoms, 72 k-points, bands at 2 k-points, spin-polarised): 8.0 min on 32 vCPUs (Intel Xeon).", "PBEsol+U single point, 3 runs (12 atoms, 16 k-points, spin-polarised): 5 to 7 s each on 4 vCPUs (Intel Xeon), summing to 18 s.", "PBEsol+U search for the lowest filling of the orbitals (12 atoms, 16 k-points, spin-polarised, light settings): 5 s on 4 vCPUs (Intel Xeon).", "Together these used 5.7 vCPU-hours."]}}